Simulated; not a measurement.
{"formula": "C8H16CuN6O7", "space_group": "P-1", "property": "Bader charges", "method": {"name": "r²SCAN+rVV10, with Bader's analysis of the density", "program": "our DFT code", "known_error": "In our tests on over 100 crystals, our DFT code's and VASP's mean charges of an element differed by 0.01 e in the median, and by about 0.3 e at most, in perchlorates, where our DFT code's match a calculation with all the electrons."}, "notes": ["Sites are numbered by element in the order of the structure's list, and are given only where an element's atoms differ by 0.05 e or more.", "A Bader charge is not an oxidation state: in a salt it's usually smaller, and in an alloy it also counts how the atoms share the space.", "Our own script averages the atoms' charges, and gives any maximum of the density on a bond between two like atoms of a non-metal or metalloid to those atoms.", "The remaining notes are on the crystal's structure and ground state.", "r²SCAN binds monovalent Cu in oxides too weakly against divalent Cu and the metal, by about 0.1 eV for each Cu atom in our test against measurement. So it makes Cu₂O unstable against CuO and Cu, though the real one is stable.", "Without a U, the gap in r²SCAN+rVV10 of a compound with moments on an open d shell can be several times too narrow.", "r²SCAN+rVV10 can choose the wrong magnetic order, or give one to a crystal that really has none."], "caution": "The crystal's structure or ground state is in some doubt; see the notes after the results.", "structure": {"cell": {"a": 8.96, "b": 8.96, "c": 10.092, "alpha": 62.18, "beta": 73.8, "gamma": 82.09}, "sites": [["Cu", "2i", 0.0803, 0.2317, 0.0693], ["C", "2i", 0.0499, 0.1472, 0.8468], ["C", "2i", 0.0537, 0.6804, 0.5483], ["C", "2i", 0.0933, 0.7442, 0.1258], ["C", "2i", 0.1361, 0.5837, 0.7613], ["C", "2i", 0.1621, 0.5722, 0.6224], ["C", "2i", 0.3862, 0.2279, 0.1329], ["C", "2i", 0.4639, 0.9639, 0.1983], ["C", "2i", 0.4854, 0.8777, 0.8393], ["O", "2i", 0.0626, 0.0889, 0.755], ["O", "2i", 0.1019, 0.7039, 0.0185], ["O", "2i", 0.1459, 0.1244, 0.928], ["O", "2i", 0.1885, 0.7047, 0.2053], ["O", "2i", 0.2597, 0.0189, 0.5243], ["O", "2i", 0.4592, 0.5267, 0.2173], ["O", "2i", 0.5009, 0.7754, 0.5488], ["N", "2i", 0.0188, 0.692, 0.7708], ["N", "2i", 0.03, 0.2515, 0.361], ["N", "2i", 0.2066, 0.4913, 0.8821], ["N", "2i", 0.2641, 0.1427, 0.1521], ["N", "2i", 0.3144, 0.9807, 0.1919], ["N", "2i", 0.4602, 0.1896, 0.7525], ["H", "2i", 0.0323, 0.7152, 0.4375], ["H", "2i", 0.1168, 0.1636, 0.383], ["H", "2i", 0.1992, 0.0119, 0.6236], ["H", "2i", 0.1963, 0.5513, 0.9489], ["H", "2i", 0.2489, 0.4971, 0.5817], ["H", "2i", 0.2438, 0.8895, 0.2089], ["H", "2i", 0.3208, 0.4653, 0.8461], ["H", "2i", 0.3238, 0.9164, 0.5452], ["H", "2i", 0.3444, 0.1741, 0.8055], ["H", "2i", 0.3537, 0.5699, 0.2123], ["H", "2i", 0.377, 0.3612, 0.1007], ["H", "2i", 0.3713, 0.8457, 0.8451], ["H", "2i", 0.4139, 0.1519, 0.4715], ["H", "2i", 0.4551, 0.4166, 0.3086], ["H", "2i", 0.4842, 0.2303, 0.5492], ["H", "2i", 0.4956, 0.7178, 0.2373]], "relaxed_in": "r²SCAN+rVV10", "starting_structure": "a measured one from the Crystallography Open Database"}, "values": {"mean_charges_e": {"Cu": 1.19, "C": 0.79, "O": -1.25, "N": -0.99, "H": 0.45}, "charges_of_unlike_sites_e": {"C1": 1.73, "C2": 0.44, "C3": 1.74, "C4": 0.97, "C5": -0.02, "C6": 0.49, "C7": 0.96, "C8": 0.0, "O1": -1.26, "O2": -1.23, "O3": -1.22, "O4": -1.26, "O5": -1.25, "O6": -1.28, "O7": -1.26, "N1": -0.81, "N2": -0.88, "N3": -1.26, "N4": -0.82, "N5": -0.89, "N6": -1.28, "H1": 0.17, "H2": 0.52, "H3": 0.63, "H4": 0.47, "H5": 0.08, "H6": 0.53, "H7": 0.47, "H8": 0.63, "H9": 0.48, "H10": 0.63, "H11": 0.11, "H12": 0.1, "H13": 0.63, "H14": 0.63, "H15": 0.61, "H16": 0.48}, "mean_basin_volumes_Å3": {"Cu": 10.2, "C": 8.7, "O": 17.3, "N": 13.5, "H": 3.4}}, "ground_state": {"method": "r²SCAN+rVV10", "program": "our DFT code", "energy_above_hull_meV_per_atom": 167, "magnetic_order": "antiferromagnetic", "kind_of_order_is_decided_in_this_method": false}, "notes_on_the_results": {"notes": ["The basins leave out 2% of the cell, where the density is under 0.001 electrons per bohr³.", "The remaining notes are on the crystal's structure and ground state.", "Its volume ends 7% smaller than in the measured structure from which it began. The calculation leaves out thermal and zero-point expansion.", "The magnetic order is undecided, since the lowest states are too close to rank with confidence.", "The gap depends on the order: in r²SCAN+rVV10 and on the same k-points, another state, with a net moment of 1.0 μB per formula unit, has a gap that is 0.08 eV narrower."]}, "run_times": {"this_property": ["Our DFT code, r²SCAN+rVV10 single point with Bader charges (76 atoms, 72 k-points, spin-polarised): 3.6 min on 16 vCPUs (AMD EPYC)."]}}